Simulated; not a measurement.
{"formula": "TiOBr", "space_group": "Pmmn", "property": "Bader charges", "method": {"name": "r²SCAN+U+rVV10 (U = 1.4 eV on Ti), with Bader's analysis of the density", "program": "our DFT code", "known_error": "In our tests on over 100 crystals, our DFT code's and VASP's mean charges of an element differed by 0.01 e in the median, and by about 0.3 e at most, in perchlorates, where our DFT code's match a calculation with all the electrons."}, "notes": ["A Bader charge is not an oxidation state: in a salt it's usually smaller, and in an alloy it also counts how the atoms share the space.", "Our own script averages the atoms' charges, and gives any maximum of the density on a bond between two like atoms of a non-metal or metalloid to those atoms.", "The remaining notes are on the crystal's structure and ground state.", "r²SCAN+U+rVV10 can choose the wrong magnetic order, or give one to a crystal that really has none.", "A U can give moments to a compound with one d electron that really has none, as it does the metal SrVO₃, and VO₂, whose ions really pair."], "structure": {"origin_choice": 2, "cell": {"a": 3.522, "b": 3.777, "c": 8.504}, "sites": [["Ti", "2a", 0.25, 0.25, 0.1107], ["O", "2b", 0.25, 0.75, 0.0495], ["Br", "2b", 0.25, 0.75, 0.6705]], "relaxed_in": "r²SCAN+U+rVV10 (U = 1.4 eV on Ti)", "starting_structure": "a measured one from the Crystallography Open Database"}, "values": {"mean_charges_e": {"Ti": 1.97, "O": -1.35, "Br": -0.62}, "mean_basin_volumes_Å3": {"Ti": 9.1, "O": 13.3, "Br": 34.2}}, "ground_state": {"method": "r²SCAN+U+rVV10", "program": "our DFT code", "energy_above_hull_meV_per_atom": 0, "magnetic_order": "antiferromagnetic"}, "notes_on_the_results": {"notes": ["The remaining notes are on the crystal's structure and ground state.", "The crystal's relaxation began in space group P2_1/m with 12 atoms in the primitive cell, and ended within 0.03 Å of the higher symmetry of space group Pmmn."]}, "run_times": {"this_property": ["Our DFT code, r²SCAN+U+rVV10 single point with Bader charges (12 atoms, 168 k-points, spin-polarised): 34 s on 16 vCPUs (AMD EPYC)."]}}